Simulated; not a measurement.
{"property": "capture of carriers at a defect's level", "host": "α-Al₂O₃", "formula": "Al2O3", "space_group": "R-3c", "defect": "an interstitial W", "symbol": "W_i", "level": "(+2/+1)", "series": ["Capture at the levels of W_i in α-Al₂O₃", "Capture at the (+2/+1) level of W_i in α-Al₂O₃, alone and with a neighbouring defect", "Capture at the (+2/+1) level of interstitials in α-Al₂O₃", "Capture at the (+2/+1) level of interstitial W, in several hosts"], "method": "Every value is calculated by DFT, and not measured, in our plane-wave PAW DFT code. Each is under its method's name: the screened hybrid HSE06; DD-r²SCAN, which is r²SCAN with a share of 1/ε∞ = 0.322 of unscreened exact exchange; the middle-range hybrid HISS; or plain r²SCAN, whose gap is too narrow. The cell has 190 sites, on r²SCAN's lattice, with one mean-value k-point and smooth cutoffs centred on 510 eV (HSE06 and HISS) and 540 eV (DD-r²SCAN and r²SCAN). Each charge's start came from a search of many sites, shapes and spins in r²SCAN and HSE06. HSE06 relaxed those starts. To find two states that a downhill path joins, one charge's structure is then given the other charge and relaxed. Each method relaxed both states at those spins, and followed each along the line through the minima, with closed shells kept unpolarised. Lower electronic states were searched for at both minima's structures, and not at the other points. The points take a looser SCF tolerance than the default, which moved a test's energy by under 0.2 meV. Where the carrier leaves its orbital on the defect, the difference of the two curves is extended as a straight line. Levels have Kumagai and Oba's correction (Phys. Rev. B 89, 195205), and count from that method's own band edges. The ions beyond the cell are added, as a second vibration that a point charge displaces, to the relaxation energies, Huang–Rhys factors, light, barriers and cross-sections. Cross-sections follow Alkauskas, Yan and Van de Walle (Phys. Rev. B 90, 075202), on each method's anharmonic curves. All take HSE06's electron–phonon coupling with the bands within 26 meV of the edge, uncorrected for the cell's charge, and a point charge's Sommerfeld factor at HSE06's harmonic mean mass. That analysis is by our own code. There is no spin–orbit coupling, dispersion term, vibrational entropy or narrowing of the gap by vibrations.", "lab_check": {"result": "This kind missed most of the marks that were set before it was compared with measurements. Only its levels passed. The figures are HSE06's, mostly for Si, Ge and GaN, and no gate oxide or silicon nitride was checked.", "levels": "Passed in HSE06 and DD-r²SCAN, and missed in the other two. 55 of 57 were found, and missed by 0.13 eV on average (10% of the gap), and by up to 0.67. DD-r²SCAN's missed by 0.13, HISS's by 0.18 and r²SCAN's by 0.28. Differences within a host missed by 0.14 eV, which is 90% of their mean size, though those over 0.2 eV had the right sign in 93% of pairs. The only three in oxides (Ga₂O₃ and ZnO) were all about 0.4 eV too shallow (34 to 71% of their depth). HSE06's gaps of GaN and AlN are 8% too narrow, and the other hybrids' 5 to 16% too wide. Oxides' gaps may be further off.", "relaxation_energies": "Missed. 20 were too large by 0.17 eV on average (53% of the measured mean), as an offset and not a factor, and the other hybrids' were larger still. In GaN about 0.07 eV of that comes from how the measured ones are defined. Changes within a host were good to 28%, and those over 0.1 eV had the right sign in 96% of pairs. Ten phonon energies were 37% too low, largely as they leave out the ions beyond the cell.", "light": "Missed. All 16 energies were too low, by 0.45 eV on average (17%; DD-r²SCAN's missed by 12% and HISS's by 11%) and by up to 1.3 in ZnO, though changes over 0.2 eV within a host all had the right sign. Ten widths in GaN were within 11% on average, but their order was unreliable.", "cross_sections": "Missed badly. 30 of 44 got a value. The 16 that release under three times their relaxation energy were off by a median factor of 10, and by up to 10⁵. The other 14 were off by a median factor of about 6,000, and by up to 10¹⁰ or more, nearly all too low, as were all 7 at attractive centres.", "barriers": "Missed. The cross-sections' own had a value for only 11, which missed by 0.02 eV on average, or as much as their size. Of the 16 classical barriers on the curves, 8 were under 0.1 eV, and the rest were 0.12 to 2.3 eV. So a high barrier or a small cross-section here doesn't show that the real capture is slow."}, "known_error": "A random sample, of 69 levels of 25 defects, was repeated in HSE06 in a cell about twice as large, at one k-point. In gaps over 2 eV the levels moved by 0.3% of the gap on average, the relaxation energies by 1.5% of their mean and the barriers by 5% of theirs. In narrower gaps those were 1.3%, 7% and 27%, the last mostly in a few cases. Cross-sections typically moved under twofold, but at worst by over 10⁵ (in Ge). By the later, fuller set of those repeats, about one in nine distances between the minima, and one in seven Huang–Rhys factors, moved by 10% or more. Searching 26 crossings in all coordinates changed their barriers by about 20% of their mean, and lowered 5 by over 0.1 eV. In a small cell, VASP's HSE06 repeated 172 sums of the two relaxation energies to 0.3% of their mean in the wider gaps, and to 0.5% in the narrower. In one more it ended in another electronic state, and was 55% higher. A barrier that rests on an extended curve is rough. Searching 47 defects again, with three times the random moves, found a state that was over 0.1 eV lower at 5 of their 154 stable charges (3%), all in oxides.", "definitions": "Q is the mass-weighted distance along the straight line from the higher charge's minimum (x = 0) to the lower's (x = 1). A charge's relaxation energy is its energy at the other's structure above its own minimum. Its phonon energy is from the cell's curvature along Q about that minimum, and its Huang–Rhys factor counts the phonons in its relaxation. A barrier on the curves is the least classical energy at which the two states meet, with the carrier at its band's edge. Tunnelling or a crossing off the line can make a real activation energy far lower, and a repulsive centre's field adds to it. Marcus's is (released − λ)²/4λ, for the mean relaxation energy λ, where the two are within twofold. A capture is inverted if it releases more than the final charge's relaxation energy. Light's energies are vertical ones, between the level and that band's edge. They're given where they lie in the gap and both charges keep the carrier on the defect, and don't show that it glows. A width is at half height, for a Gaussian. It takes one vibration along the line for all those in the cell, and so is narrower than they would give wherever soft and stiff ones both take part. A cross-section is for direct capture by many phonons alone, into one final structure, and is the coefficient over √(3kT/m), with the density-of-states mass. It leaves out capture through excited or hydrogen-like states, other vibrations, Auger capture and light, so a real one can be far larger. The carrier is taken to be in its band, though many oxides trap holes by themselves. A host's atom between the sites, with an empty site beside it, has sometimes just swung aside by about 1 Å, with its bonds whole. A small v is a vacancy.", "band_gap_eV": {"HSE06": 8.11, "DD-r²SCAN": 10.15, "HISS": 9.45, "r²SCAN": 7.15}, "level_above_valence_band_eV": {"HSE06": 5.45, "DD-r²SCAN": 6.68, "HISS": 6.24, "r²SCAN": 4.71}, "distance_between_the_minima_u½Å": {"HSE06": 1.02, "DD-r²SCAN": 1.04, "HISS": 1.02, "r²SCAN": 1.03}, "longest_move_of_an_atom_Å": {"HSE06": 0.07, "DD-r²SCAN": 0.07, "HISS": 0.07, "r²SCAN": 0.07}, "part_of_each_relaxation_energy_from_ions_beyond_the_cell_eV": 0.39, "states": [{"charge": 2, "net_spin_μB": 2, "structure_in_HSE06": "One W lies between the sites, with 6 O at 2.08 Å and 2 Al at 2.31 Å.", "relaxation_energy_eV": {"HSE06": 1.11, "DD-r²SCAN": 1.16, "HISS": 1.16, "r²SCAN": 1.1}, "phonon_energy_meV": {"HSE06": 77, "DD-r²SCAN": 77, "HISS": 79, "r²SCAN": 75}, "Huang_Rhys_factor": {"HSE06": 13.0, "DD-r²SCAN": 14.0, "HISS": 13.0, "r²SCAN": 13.0}}, {"charge": 1, "net_spin_μB": 1, "structure_in_HSE06": "One W lies between the sites, with 6 O at 2.13 to 2.15 Å and 2 Al at 2.28 Å.", "relaxation_energy_eV": {"HSE06": 1.1, "DD-r²SCAN": 1.15, "HISS": 1.15, "r²SCAN": 1.09}, "phonon_energy_meV": {"HSE06": 76, "DD-r²SCAN": 77, "HISS": 78, "r²SCAN": 74}, "Huang_Rhys_factor": {"HSE06": 13.0, "DD-r²SCAN": 14.0, "HISS": 13.0, "r²SCAN": 13.0}}], "electron_capture": {"reaction": "W_i(+2) + e⁻ → W_i(+1)", "centre": "attractive", "energy_released_eV": {"HSE06": 2.66, "DD-r²SCAN": 3.47, "HISS": 3.21, "r²SCAN": 2.44}, "barrier_rests_on_an_extended_curve_in": "HSE06, DD-r²SCAN, HISS and r²SCAN", "Marcus's_barrier_eV": {"HSE06": 0.55, "DD-r²SCAN": 1.15, "HISS": 0.91, "r²SCAN": 0.41}, "emitted_light_eV": {"HSE06": 1.56, "DD-r²SCAN": 2.32, "HISS": 2.06, "r²SCAN": 1.35}, "its_width_at_0_K_eV": {"HSE06": 0.73, "DD-r²SCAN": 0.74, "HISS": 0.75, "r²SCAN": 0.72}, "absorbed_light_that_frees_the_carrier_eV": {"HSE06": 3.77, "DD-r²SCAN": 4.63, "HISS": 4.37, "r²SCAN": 3.54}, "doubts_on_the_cross_section": "With the coupling at W_i(+2) instead, HSE06 gives 1.3e-19 cm². An attractive centre often captures much faster through its hydrogen-like states.", "direct_multiphonon_cross_section_at_300_K_cm²": {"HSE06": 1.6e-18, "DD-r²SCAN": 8e-22, "HISS": 1.6e-20, "r²SCAN": 9.8e-18}, "its_range_among_the_hybrids_in_decades": 3.3, "in_HSE06": {"coupling_eV_per_u½Å": 0.016, "coupling_taken_at": "W_i(+1)", "Sommerfeld_factor_at_300_K": 20.0, "coefficient_at_300_K_cm³_per_s": 3.1e-11, "cross_section_cm²": {"150 K": 2.3e-18, "450 K": 2.3e-18}, "its_activation_energy_near_300_K_eV": 0.01}}, "hole_capture": {"reaction": "W_i(+1) + h⁺ → W_i(+2)", "centre": "repulsive", "energy_released_eV": {"HSE06": 5.45, "DD-r²SCAN": 6.68, "HISS": 6.24, "r²SCAN": 4.71}, "barrier_on_the_curves_eV": {"HSE06": "over 2.5", "DD-r²SCAN": "over 2.5", "HISS": "over 2.5", "r²SCAN": "over 2.5"}, "Marcus's_barrier_eV": {"HSE06": "over 2.5", "DD-r²SCAN": "over 2.5", "HISS": "over 2.5", "r²SCAN": "over 2.5"}, "emitted_light_eV": {"HSE06": 4.34, "DD-r²SCAN": 5.52, "HISS": 5.08, "r²SCAN": 3.61}, "its_width_at_0_K_eV": {"HSE06": 0.73, "DD-r²SCAN": 0.75, "HISS": 0.75, "r²SCAN": 0.73}, "absorbed_light_that_frees_the_carrier_eV": {"HSE06": 6.55, "DD-r²SCAN": 7.83, "HISS": 7.39, "r²SCAN": 5.8}, "doubts_on_the_cross_section": "In HSE06 the capture releases over three times its relaxation energy, where one vibration gives far too little, and other routes usually take over. The coupling along the line is very weak, as it is where symmetry forbids it, so other vibrations, or a band just past the edge, may carry the capture. The coupling is that of one of several orbitals of nearly the same energy, so the carrier's own may differ.", "direct_multiphonon_cross_section_at_300_K_cm²": {"HSE06": "under 1e-24", "DD-r²SCAN": "under 1e-24", "HISS": "under 1e-24", "r²SCAN": "under 1e-24"}, "in_HSE06": {"coupling_eV_per_u½Å": 0.0, "coupling_taken_at": "W_i(+2)", "Sommerfeld_factor_at_300_K": 0.0013}}, "agreement_between_methods": {"the_level_lies": {"in the gap's upper half": "HSE06, DD-r²SCAN, HISS and r²SCAN"}, "the_lower_barrier_on_the_curves_is": {"the electron's": "HSE06, DD-r²SCAN, HISS and r²SCAN"}, "the_electron's_capture_is": {"inverted": "HSE06, DD-r²SCAN, HISS and r²SCAN"}, "the_hole's_capture_is": {"inverted": "HSE06, DD-r²SCAN, HISS and r²SCAN"}, "range_of_λ_among_the_hybrids_as_percent_of_its_mean": 5}, "atoms_in_HSE06": {"orbital_that_takes_the_carrier": "By Löwdin's projections at x = 0.5 and one k-point, which can make like atoms differ, it has 84% on W1 (mostly d), and 0% on the half of the atoms that is furthest from the defect.", "bonds_and_near_distances_that_change_most_Å_from_+2_to_+1": ["O1–W1 2.082 → 2.151", "O2–W1 2.082 → 2.151", "O3–Al5 2.003 → 1.938", "O4–Al3 2.003 → 1.938", "O1–Al6 2.003 → 1.941", "O2–Al4 2.003 → 1.942"], "columns": "atom | place at x = 0, in Å from the defect's middle | move to x = 1, in Å | moments at x = 0 and 1, in μB | Bader charges likewise", "nearest_atoms": ["W1 | 0.00 0.00 0.00 | 0.00 0.00 0.00 | 1.42 0.70 | 1.16 0.56", "O1 | -0.96 1.50 1.07 | -0.05 0.04 0.04 | 0.06 0.02 | -1.63 -1.67", "O2 | 0.96 -1.50 -1.07 | 0.05 -0.04 -0.04 | 0.06 0.02 | -1.63 -1.67", "O3 | -0.82 -1.58 1.07 | -0.01 -0.05 0.02 | 0.06 0.03 | -1.63 -1.66", "O4 | 0.82 1.58 -1.07 | 0.01 0.05 -0.02 | 0.06 0.03 | -1.63 -1.66", "O5 | 1.78 0.08 1.07 | 0.05 0.01 0.00 | 0.06 0.04 | -1.63 -1.66", "O6 | -1.78 -0.08 -1.07 | -0.05 -0.01 0.00 | 0.06 0.04 | -1.63 -1.66", "Al1 | 0.00 0.00 -2.31 | 0.03 -0.03 0.03 | 0.03 0.02 | 2.53 2.52", "Al2 | 0.00 0.00 2.31 | -0.03 0.03 -0.03 | 0.03 0.02 | 2.53 2.52", "Al3 | 0.00 2.81 -2.42 | 0.01 -0.02 0.02 | 0.01 0.00 | 2.59 2.59", "Al4 | 2.43 -1.40 -2.42 | 0.01 -0.01 0.01 | 0.01 0.00 | 2.59 2.59", "Al5 | 0.00 -2.81 2.42 | -0.01 0.02 -0.02 | 0.01 0.00 | 2.59 2.59", "Al6 | -2.43 1.40 2.42 | -0.01 0.01 -0.01 | 0.01 0.00 | 2.59 2.59"]}, "curves_in_HSE06": {"columns": "x | Q in u½Å | the cell's energy in eV above its own minimum, of W_i(+2) | of W_i(+1). Brackets mark a point that the curve leaves out, as one charge's electrons are changing their state there or before it, and a dash one that wasn't obtained.", "points": ["-1.88 | -1.91 | 2.602 | –", "-1.38 | -1.40 | 1.402 | –", "-0.91 | -0.92 | 0.602 | –", "-0.44 | -0.45 | 0.142 | (1.426)", "0.00 | 0.00 | 0.000 | 0.702", "0.25 | 0.25 | 0.045 | 0.395", "0.50 | 0.51 | 0.180 | 0.176", "0.75 | 0.76 | 0.404 | 0.044", "1.00 | 1.02 | 0.716 | 0.000", "1.45 | 1.47 | 1.489 | 0.140", "1.92 | 1.95 | 2.621 | 0.600", "2.41 | 2.45 | 4.097 | 1.400", "2.92 | 2.97 | 5.990 | 2.600"]}, "host_crystal": {"primitive_cell_Å": ["-4.7596 0.0000 0.0000", "2.3798 -4.1219 0.0000", "-2.3798 1.3740 4.3321"], "supercell_matrix": [[-2, -3, -1], [0, 2, -1], [3, 0, -1]], "nearest_image_Å": 12.7, "means_over_directions_in_r²SCAN": {"optical_permittivity": 3.1, "static_permittivity": 10.1, "mean_longitudinal_optical_phonon_meV": 108}, "masses_of_one_band_and_valley_in_HSE06": {"electron": {"density_of_states": 0.38, "harmonic_mean": 0.38}, "hole": {"density_of_states": 2.1, "harmonic_mean": 0.9}}}, "run_times": ["HSE06 relaxation and search for lower electronic states in our DFT code, 3 runs (191 atoms): 22 to 67 s each on one H100.", "HSE06 in our DFT code: both charges' relaxations, the points of both curves, and the searches for lower electronic states (191 atoms): 242 s on one H100.", "HSE06 relaxation of the perfect supercell, and band edges in the primitive cell, in our DFT code (190 atoms): 22 s on one H200.", "HSE06 electron–phonon couplings with the band edges in our DFT code (191 atoms): 144 s on one H100.", "DD-r²SCAN in our DFT code: both charges' relaxations, the points of both curves, and the searches for lower electronic states (191 atoms): 366 s on one H100.", "DD-r²SCAN relaxation of the perfect supercell, and band edges in the primitive cell, in our DFT code (190 atoms): 14 s on one H200.", "HISS in our DFT code: both charges' relaxations, the points of both curves, and the searches for lower electronic states (191 atoms): 305 s on one H100.", "HISS relaxation of the perfect supercell, and band edges in the primitive cell, in our DFT code (190 atoms): 28 s on one H200.", "r²SCAN in our DFT code: both charges' relaxations, the points of both curves, and the searches for lower electronic states (191 atoms): 1,281 s on 32 vCPUs (AMD EPYC 9755).", "r²SCAN relaxation of the perfect supercell, and band edges in the primitive cell, in our DFT code (190 atoms): 12 s on 32 vCPUs (AMD EPYC)."]}